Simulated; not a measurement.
{"formula": "K2IrBr4F2", "space_group": "C2/m", "property": "a calculation that gave no result", "of": {"calculation": "magnetocrystalline anisotropy", "settings": {"functional": "r2SCAN", "self-consistent": false}}, "method": {"name": "magnetocrystalline anisotropy, for the crystal as relaxed in r²SCAN+rVV10", "program": "dft"}, "notes": ["The remaining notes are on the crystal's structure and ground state.", "Without a U, the gap in r²SCAN+rVV10 of a compound with moments on an open d shell can be several times too narrow.", "The magnetic orders were compared without spin–orbit coupling, which is strong on Ir, and can change which is lowest.", "r²SCAN+rVV10 can choose the wrong magnetic order, or give one to a crystal that really has none."], "caution": "The crystal's structure or ground state is in some doubt; see the notes after the results.", "structure": {"cell": {"a": 9.204, "b": 10.679, "c": 6.518, "beta": 134.24}, "sites": [["K", "4h", 0, 0.1919, 0.5], ["Ir", "2a", 0, 0, 0], ["Br", "4g", 0, 0.2335, 0], ["Br", "4i", 0.3165, 0, 0.507], ["F", "4i", 0.1461, 0, 0.8818]], "relaxed_in": "r²SCAN+rVV10", "starting_structure": "a calculated one from the Alexandria database"}, "ground_state": {"method": "r²SCAN+rVV10", "program": "dft", "energy_above_hull_meV_per_atom": 26, "magnetic_order": "antiferromagnetic", "kind_of_order_is_decided_in_this_method": false}, "notes_on_the_results": {"notes": ["The anisotropy is not settled, since second variation couldn't be solved, and self-consistent runs alone aren't made for an order of so low a symmetry. The finest k-mesh has 32 points, with a smearing of 0.05 eV.", "The remaining notes are on the crystal's structure and ground state.", "The magnetic order is undecided, since the orders that were compared may have ended in different structures or states.", "The pattern of the opposed spins is in doubt, since the order that was lowest in rougher runs seems to lack a change of structure by which the ground state gained.", "Against the structure on which the magnetic orders were first compared, the lowest one's relaxation strains the crystal by up to 8.0% and shifts atoms by up to 0.43 Å."]}, "run_times": {"this_calculation": ["r²SCAN single point with force-theorem magnetic anisotropy, stopped by an error (18 atoms, 32 k-points, spin-polarised): 2.0 min on 16 vCPUs (Intel Xeon).", "r²SCAN single point (18 atoms, 32 k-points, spin-polarised): 38 s on 16 vCPUs (Intel Xeon).", "pymatgen, Ewald sums of magnetic dipoles: 1 s on 4 vCPUs (Intel Xeon).", "Together these used 43 vCPU-minutes."]}}